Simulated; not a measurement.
{"formula": "Mg3TeO6", "space_group": "R3", "property": "point defect", "of": {"defect": "O vacancy", "site": ["O", "9b", 0.0451, 0.372, 0.2761]}, "method": {"name": "DD-RSH-CAM supercell at one k-point, with the atoms held where r²SCAN left them after a search in PBEsol, and corrected for its size", "program": "VASP 6.6.1, with our DFT code for the band gap and the permittivities, and pydefect 0.10.1 for the correction", "known_error": "Seven anion vacancies' levels were 0.2 eV from measured ones on average."}, "notes": ["VASP then ran DD-RSH-CAM on three of the defect's structures and on the perfect cell, with the atoms held. Those are the states that were stable in r²SCAN or might become so, and the hybrid hasn't tested any other charge. The valence-band top is the perfect cell's highest level, moved by r²SCAN's step from its k-point to the true top, and the gap of 7.0 eV is DD-RSH-CAM's by our DFT code. These values leave out spin–orbit coupling, which hardly changes the ground state's gap. DD-RSH-CAM's share of exact exchange falls from 100% at short range to 31% at long range, which is the inverse of the crystal's electronic permittivity, and is half way between at 0.3 Å.", "In our tests on nine oxides of Zn, Cd or main-group metals, DD-RSH-CAM's gap was always wider than the measured one, by 0.7 eV on average. So this gap may be too wide, and levels may lie nearer one edge or both than is given.", "The remaining notes are on the crystal's structure and ground state.", "The gap in r²SCAN is typically 20 to 30% too narrow, by our tests."], "caution": "Some of these results are doubtful; see the notes after them.", "values": {"host_band_gap_eV": 7.03, "stable_charges": [2, 1, 0], "further_charges_may_be_stable": true, "transition_levels": [{"charges": "+2/+1", "above_valence_band_eV": 3.81, "below_conduction_band_eV": 3.22}, {"charges": "+1/0", "above_valence_band_eV": 4.19, "below_conduction_band_eV": 2.84}]}, "structure": {"cell": {"a": 5.146, "c": 13.839}, "sites": [["Mg", "3a", 0, 0, 0], ["Mg", "3a", 0, 0, 0.2104], ["Mg", "3a", 0, 0, 0.4938], ["Te", "3a", 0, 0, 0.6991], ["O", "9b", 0.0352, 0.6983, 0.7698], ["O", "9b", 0.0451, 0.372, 0.2761]], "relaxed_in": "r²SCAN", "starting_structure": "a calculated one from the Open Quantum Materials Database"}, "ground_state": {"method": "r²SCAN", "program": "our DFT code", "energy_above_hull_meV_per_atom": 10, "magnetic_order": "none"}, "notes_on_the_results": {"notes": ["Charges from +2 to 0 were calculated, in a supercell of 80 atoms whose images lie 10.3 Å apart. There, at one mean-value k-point, away from Γ, VASP relaxed seven defect structures with PBEsol, and then, with r²SCAN, the best at each charge that the defect held. A relaxation stops, often at its first step in the second functional, once it is predicted to gain under 4 meV more in the first or 8 meV in the second, and that gain is counted. One that runs out of steps may have up to 50 meV left. The size correction (after Kumagai and Oba) uses a static permittivity of 8.3 to 10.4 by axis. Of two sites it is on the one that is lowest at a charge of +2, by 0.49 eV in PBEsol. Its other charges were started only there, and on another site its levels may differ.", "As the Fermi level rises through the gap, the defect's charge goes from +2 to +1, then 0. (+2/+1) lies 3.81 eV above the valence-band top and 3.22 eV below the conduction-band bottom. (+1/0) lies 4.19 eV above the valence-band top and 2.84 eV below the conduction-band bottom. No negative state was found to be stable in the gap.", "Counting from the valence-band top, the study from r²SCAN's energies, in HSE06's gap of 5.0 eV, has (+2/+1) at 2.36 eV; (+1/0) at 2.83 eV. That puts (+2/+1) 2.67 eV and (+1/0) 2.20 eV below HSE06's conduction-band bottom.", "At a charge of +2, its nearest Te (at first 1.95 Å away) moves about 0.2 Å outwards, and its 3 nearest Mg (at first 2.02 to 2.19 Å away) move about 0.25 Å outwards. At a charge of +1, with one unpaired electron and 93% of the atoms' spin on one Te and four O, its nearest Te (at first 1.95 Å away) moves by under 0.05 Å on average, and its 3 nearest Mg (at first 2.02 to 2.19 Å away) move about 0.2 Å outwards. At a charge of 0, its nearest Te (at first 1.95 Å away) moves about 0.15 Å inwards, and its 3 nearest Mg (at first 2.02 to 2.19 Å away) move about 0.15 Å outwards.", "At a charge of 0, DD-RSH-CAM leaves a force of 1.2 eV/Å, net of any in the perfect cell, on an atom, so that state might gain up to some tenths of an eV by relaxing.", "No run was made at a negative charge, since the search stops where PBEsol shows no level of the defect's own for more electrons, so such a state isn't ruled out.", "The remaining notes are on the crystal's structure and ground state.", "The crystal lies 10 meV per atom above another structure of this formula, one from the Materials Project in space group R-3."]}, "run_times": {"this_property": ["Our DFT code, r²SCAN DFPT permittivity and Born charges with their ground state (10 atoms, 98 k-points, further k-points of its own for the field's response): 10 s on 16 vCPUs (AMD EPYC).", "Our DFT code, RPA@r²SCAN dielectric matrix at one q-point with its ground state (10 atoms, 4 k-points, 950 empty bands, 150 eV screening cutoff): 7 s on 16 vCPUs (Intel Xeon).", "Our DFT code, DD-RSH-CAM single point (10 atoms, 4×4×4 k-mesh): 20 s on 16 vCPUs (Intel Xeon).", "Our DFT code, DD-RSH-CAM's screened stand-in single point with band energies (10 atoms, 4×4×4 k-mesh, bands at 2 k-points): 31 s on 16 vCPUs (Intel Xeon).", "Our DFT code, r²SCAN single point (10 atoms, 98 k-points): 8 s on 4 vCPUs (Intel Xeon).", "Our DFT code, HSE06 single point with band energies (10 atoms, 4×4×4 k-mesh, bands at 2 k-points): 26 s on 16 vCPUs (Intel Xeon).", "Our DFT code, r²SCAN single point with band energies (10 atoms, 6×6×6 k-mesh, bands at 4 k-points): 10 s on 4 vCPUs (Intel Xeon).", "Our DFT code, r²SCAN DFPT Γ-point phonons, permittivity and Born charges with their ground state (10 atoms, 98 k-points, further k-points of its own for the field's response): 26 s on 16 vCPUs (Intel Xeon).", "pydefect, finite-size charge corrections, 9 runs: 2 to 3 s each on 4 vCPUs (AMD EPYC), summing to 25 s.", "Its runs, timed or not, include those on the perfect crystal, and the semilocal search for the defect's structures."]}}